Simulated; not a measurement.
{"film": "amorphous SiO₂ of ordinary density, built by bond switching", "guest": "Ir", "method": "Plane-wave PAW DFT in our DFT code, at Γ, in fixed periodic cells with one added atom of the guest. Many starts were proposed by a learned potential, and r²SCAN found every structure here, with a cutoff of 330 eV, coarse grids and a held total spin. Energies are single points at those structures, with a free spin and the program's search for lower electronic states, in r²SCAN, r²SCAN+rVV10 and PBEsol at 570 eV, and in HSE06 and DD-PBE0 at 510 eV. (The cutoffs are smooth, and the program's warnings quote their upper ends, 10% higher.) Another method may prefer another site, spin or path than r²SCAN's. DD-PBE0 is PBE0 with 1/ε∞ of exact exchange, here 0.47. A full shell with a wide gap was tested for a magnetic state only in r²SCAN. There is no spin–orbit coupling, and no thermal or zero-point term. A cell's highest filled and lowest empty Kohn–Sham levels are given where they lie at the guest, shifted for its images, which can put them outside the gap.", "cells": "The film is modelled by 5 periodic cells, with no surface, which were chosen from 12 for a low energy and a wide gap. Each was built from chosen groups, with no dangling bond, by Wooten, Winer and Weaire's bond switching on our own rough springs, at a chosen 2.2 g/cm³, so its chemistry is assumed, and a deposited film has more defects. The learned potential PET-MAD-S 1.6 then relaxed each, with or without a brief anneal, and kept whichever of 50 or more local disturbances lowered it, and r²SCAN+rVV10 relaxed it to zero stress. This record uses 2 of them.", "check_against_measurements": "We found no measured energy of solution or charge level to check these against. Ten ions' bonds in silica, two silicate glasses and As₂Se₃ were a mean of 3.7% from those in X-ray absorption, and mostly too long, which missed our mark of 3%. The measured ions have compensating charges nearby, which these lack, and six are in a glass of another composition.", "known_errors": "Cells scatter by a median 0.14 eV, and in 10 trials another seed's first search moved the stablest energy by a mean of 0.15 eV (each about 6% of a typical one), and at worst by 0.65 eV. In cells four times as large, 9 energies at charge +1 moved by a mean of 0.02 eV (about 1%), 16 at +2 by 0.10 eV (2%), and 10 at higher charges by 0.25 eV (5%), and at worst by 0.53 eV. About a tenth of charged sites have a potential that is centred away from the guest, and can be further off. VASP's r²SCAN, at the same structures, differed from 21 energies of solution by a mean of 0.04 eV (1.5%). A search twice as hard found a site over 0.1 eV lower for 16 of 81 charges, and ended that much higher for 3. Real films have rarer and deeper sites, and other defects, than a few small cells do, and their density may differ.", "film_alone": {"atoms_in_a_cell": {"Si": 36, "O": 72}, "density_g_per_cm3": 2.27, "r²SCAN_permittivity_at_Γ_as_a_median_of_three_cells": {"static": 3.81, "optical": 2.13}, "gap_at_Γ_eV": {"r²SCAN": 6.45, "r²SCAN+rVV10": 6.32, "PBEsol": 5.72, "HSE06": 7.55, "DD-PBE0": 10.63}}, "definitions": "An energy of solution is that of moving one atom from its own crystal (fcc Ir, relaxed in each semilocal method on a dense mesh), or from the vacuum, to the lowest site found in a cell. Any electrons go to or from the middle of that method's gap. A real contact sets another Fermi level, and each eV higher adds the charge × 1 eV, so a negative energy needn't mean that the metal dissolves. A charge is the whole cell's, and needn't be the guest's oxidation state. Its images are corrected by Kumagai and Oba's scheme. Charges from −1 to +3 were tried. A learned potential relaxed over 100 starts in a cell, in its voids and its bonds, and at each charge r²SCAN relaxed the lowest few and some others. The guest replaces no atom, so a slow reaction with the film could end lower. A charge has values only if r²SCAN leaves no loose electron, hole or spin in the film in at least half of the cells, though the film's own bonds may take up or give a pair of electrons. A level under 0 or over the gap lies in a band. Two of the film's atoms count as bonded up to 0.33 Å over their covalent radii's sum, unless both are Si, Ge, B or P and they share two or more N, O or C neighbours. A bond is listed as broken or made only if their distance also changes by over 0.5 Å, and a metal's contacts with metals, Si or Ge aren't listed.", "stablest_charge_at_mid-gap": {"r²SCAN": "0", "r²SCAN+rVV10": "0", "PBEsol": "0", "HSE06": "0", "DD-PBE0": "0"}, "its_mean_energy_of_solution_eV": {"from_its_crystal": {"r²SCAN": 4.68, "r²SCAN+rVV10": 4.76, "PBEsol": 5.09}, "from_the_free_atom": {"r²SCAN": -2.43, "r²SCAN+rVV10": -2.81, "PBEsol": -3.28, "HSE06": -1.89, "DD-PBE0": -1.41}}, "references'_moments_μB": {"the_free_atom": 3.0}, "mean_charge_levels_over_the_valence_edge_eV": {"r²SCAN": {"+3/+2": -1.07, "+2/+1": 1.19, "+1/0": 2.34, "0/−1": 4.25}, "r²SCAN+rVV10": {"+3/+2": -1.07, "+2/+1": 1.2, "+1/0": 2.36, "0/−1": 4.24}, "PBEsol": {"+3/+2": -1.06, "+2/+1": 0.8, "+1/0": 2.14, "0/−1": 3.47}, "HSE06": {"+3/+2": -0.29, "+2/+1": 2.14, "+1/0": 3.26, "0/−1": 5.17}, "DD-PBE0": {"+3/+2": 1.31, "+2/+1": 4.27, "+1/0": 5.23, "0/−1": 7.42}}, "methods_agree_on": {"the_stablest_charge": true, "the_sign_from_its_crystal": true, "the_sign_from_the_free_atom": true}, "by_charge": {"−1": {"mean_from_its_crystal_eV": {"r²SCAN": 5.71, "r²SCAN+rVV10": 5.84, "PBEsol": 5.71}, "mean_from_the_free_atom_eV": {"r²SCAN": -1.4, "r²SCAN+rVV10": -1.74, "PBEsol": -2.66, "HSE06": -0.49, "DD-PBE0": 0.69}, "r²SCAN_lowest_sites": {"cell 1": {"from_its_crystal_eV": 5.77, "charge_correction_in_that_eV": 0.4, "film's_bonds_changed": {"broken": {"Si–O": 1}}, "neighbours_Å": "O 1.95, O 2.15, Si 2.20, Si 2.35", "guest's_Bader_charge_e": -0.77, "cell's_moment_μB": 0, "highest_filled_level": {"over_the_film's_valence_edge_eV": 3.96, "share_on_the_guest": 0.78}, "lowest_empty_level": {"over_the_film's_valence_edge_eV": 7.16, "share_on_the_guest": 0.45}, "atoms_within_3.6_Å_of_the_guest_xyz": "O 0.99 -1.47 -0.81; O -0.77 1.85 0.78; Si -1.61 -1.38 0.60; Si 0.45 1.27 1.93; O 2.08 0.84 1.82; Si 1.89 -2.44 0.08; O -3.10 -0.67 0.39; O -1.65 -2.72 -0.35; O -0.28 0.61 3.26; O -1.61 -2.13 2.04; Si -2.11 2.67 0.35; O 2.92 -1.60 1.02; Si 3.29 -0.04 1.25; O -2.95 1.79 -0.69"}, "cell 2": {"from_its_crystal_eV": 5.65, "charge_correction_in_that_eV": 0.46, "film's_bonds_changed": {"broken": {"Si–O": 2}}, "neighbours_Å": "O 2.01, O 2.08, Si 2.22, Si 2.25, O 2.44", "guest's_Bader_charge_e": -0.8, "cell's_moment_μB": 0, "highest_filled_level": {"over_the_film's_valence_edge_eV": 4.1, "share_on_the_guest": 0.69}, "lowest_empty_level": {"over_the_film's_valence_edge_eV": 7.17, "share_on_the_guest": 0.34}, "atoms_within_3.6_Å_of_the_guest_xyz": "O -0.19 0.68 -1.88; O -0.42 -0.16 2.03; Si 0.66 -2.10 0.27; Si 2.16 -0.36 -0.52; O -2.40 0.21 0.41; Si -1.98 -0.38 1.91; O 2.27 -1.98 -0.17; Si -1.28 0.06 -2.84; O -0.10 -3.12 -0.75; O 2.46 -0.17 -2.10; O 0.67 -2.89 1.71; O 2.26 2.50 -0.68; O 3.46 0.40 0.16; Si -3.46 -0.01 -0.80; O -2.79 0.20 -2.24"}}}, "0": {"mean_from_its_crystal_eV": {"r²SCAN": 4.68, "r²SCAN+rVV10": 4.76, "PBEsol": 5.09}, "mean_from_the_free_atom_eV": {"r²SCAN": -2.43, "r²SCAN+rVV10": -2.81, "PBEsol": -3.28, "HSE06": -1.89, "DD-PBE0": -1.41}, "r²SCAN_lowest_sites": {"cell 1": {"from_its_crystal_eV": 5.19, "film's_bonds_changed": {"broken": {"Si–O": 1}}, "neighbours_Å": "O 1.90, O 2.17, Si 2.22", "guest's_Bader_charge_e": -0.17, "cell's_moment_μB": 1.0, "guest's_Hirshfeld_moment_μB": 0.82, "highest_filled_level": {"over_the_film's_valence_edge_eV": 2.46, "share_on_the_guest": 0.66}, "lowest_empty_level": {"over_the_film's_valence_edge_eV": 3.88, "share_on_the_guest": 0.75}, "atoms_within_3.6_Å_of_the_guest_xyz": "O 1.09 -1.36 -0.74; O -0.40 1.81 1.12; Si -1.45 -1.47 0.82; O 2.11 1.11 1.82; Si 0.71 1.70 2.39; Si 2.01 -2.29 0.22; O -2.63 1.66 -0.21; O -2.95 -0.78 0.73; O -1.51 -2.83 -0.07; Si -1.82 2.64 0.77; O -1.19 -2.12 2.28; O 2.92 -1.36 1.20; Si -3.43 0.26 -0.42"}, "cell 2": {"from_its_crystal_eV": 4.17, "film's_bonds_changed": {"broken": {"Si–O": 1}}, "neighbours_Å": "O 1.89, O 2.06, Si 2.20", "guest's_Bader_charge_e": -0.15, "cell's_moment_μB": 1.0, "guest's_Hirshfeld_moment_μB": 0.82, "highest_filled_level": {"over_the_film's_valence_edge_eV": 2.73, "share_on_the_guest": 0.73}, "lowest_empty_level": {"over_the_film's_valence_edge_eV": 4.39, "share_on_the_guest": 0.75}, "atoms_within_3.6_Å_of_the_guest_xyz": "O -1.26 -1.29 -0.58; O 1.49 1.37 0.37; Si 1.43 -1.57 0.54; O -0.30 2.95 -0.79; O 2.89 -0.82 0.76; Si 1.26 2.83 -0.39; O 1.54 -2.66 -0.65; Si 2.87 0.75 1.09; Si -2.27 -1.43 -1.81; O 1.14 -2.52 1.84; O -1.57 2.88 1.47"}}}, "+1": {"mean_from_its_crystal_eV": {"r²SCAN": 5.56, "r²SCAN+rVV10": 5.56, "PBEsol": 5.82}, "mean_from_the_free_atom_eV": {"r²SCAN": -1.54, "r²SCAN+rVV10": -2.02, "PBEsol": -2.56, "HSE06": -1.36, "DD-PBE0": -1.33}, "r²SCAN_lowest_sites": {"cell 1": {"from_its_crystal_eV": 5.81, "charge_correction_in_that_eV": 0.38, "film's_bonds_changed": "none", "neighbours_Å": "O 2.08, O 2.08, O 2.11, O 2.12, Si 2.48", "guest's_Bader_charge_e": 0.48, "cell's_moment_μB": 0, "highest_filled_level": {"over_the_film's_valence_edge_eV": 1.68, "share_on_the_guest": 0.79}, "lowest_empty_level": {"over_the_film's_valence_edge_eV": 4.3, "share_on_the_guest": 0.65}, "atoms_within_3.6_Å_of_the_guest_xyz": "O -0.10 -1.92 -0.78; O -1.64 -0.32 1.24; O 0.47 1.89 0.82; O 1.11 0.01 -1.81; Si -2.36 0.76 0.05; Si 0.58 -1.52 -2.23; O -2.48 0.78 -1.58; Si 0.30 -3.10 0.34; O -2.10 2.30 0.53; Si -2.11 -1.91 1.40; O -0.71 -2.75 1.55; Si -0.75 3.06 0.92; Si 1.06 1.34 -2.82; Si 1.91 2.16 1.64; O -0.33 2.14 -2.54; O 1.87 -2.88 0.62"}, "cell 2": {"from_its_crystal_eV": 5.3, "charge_correction_in_that_eV": 0.39, "film's_bonds_changed": {"broken": {"Si–O": 1}}, "neighbours_Å": "O 1.81, O 2.01, Si 2.32", "guest's_Bader_charge_e": 0.37, "cell's_moment_μB": 2.0, "guest's_Hirshfeld_moment_μB": 1.44, "highest_filled_level": {"over_the_film's_valence_edge_eV": 0.44, "share_on_the_guest": 0.86}, "lowest_empty_level": {"over_the_film's_valence_edge_eV": 1.48, "share_on_the_guest": 0.64}, "atoms_within_3.6_Å_of_the_guest_xyz": "O -1.27 -1.17 -0.56; O 1.52 1.26 0.40; Si 1.48 -1.71 0.54; O -0.27 2.72 -0.74; Si 1.31 2.75 -0.37; O 2.88 -0.91 0.74; O 1.45 -2.70 -0.71; Si 2.92 0.66 1.12; Si -2.27 -1.52 -1.82; O 1.13 -2.61 1.82; O -1.54 2.78 1.50"}}}, "+2": {"mean_from_its_crystal_eV": {"r²SCAN": 7.6, "r²SCAN+rVV10": 7.52, "PBEsol": 7.88}, "mean_from_the_free_atom_eV": {"r²SCAN": 0.49, "r²SCAN+rVV10": -0.06, "PBEsol": -0.5, "HSE06": 0.27, "DD-PBE0": -0.29}, "r²SCAN_lowest_sites": {"cell 1": {"from_its_crystal_eV": 7.49, "charge_correction_in_that_eV": 1.58, "film's_bonds_changed": "none", "neighbours_Å": "O 2.04, O 2.04, O 2.06, O 2.08", "guest's_Bader_charge_e": 1.07, "cell's_moment_μB": 1.0, "guest's_Hirshfeld_moment_μB": 0.84, "highest_filled_level": {"over_the_film's_valence_edge_eV": -0.63, "share_on_the_guest": 0.8}, "lowest_empty_level": {"over_the_film's_valence_edge_eV": 1.07, "share_on_the_guest": 0.77}, "atoms_within_3.6_Å_of_the_guest_xyz": "O 0.85 0.01 -1.85; O -1.82 -0.28 0.87; O -0.20 -1.89 -0.80; O 0.27 1.89 0.82; Si 0.37 -1.55 -2.32; Si -2.79 0.85 0.04; Si 0.13 -3.10 0.31; O -2.62 0.75 -1.55; O -0.88 -2.64 1.48; Si -2.30 -1.88 1.27; Si 1.70 2.22 1.66; Si 0.83 1.37 -2.87; O -2.31 2.31 0.49; Si -0.96 3.07 0.91; O -0.56 2.14 -2.56; O 1.69 -2.89 0.60; O 2.96 1.84 0.77"}, "cell 2": {"from_its_crystal_eV": 7.7, "charge_correction_in_that_eV": 1.54, "film's_bonds_changed": "none", "neighbours_Å": "O 2.08, O 2.16, O 2.16, O 2.18, O 2.45", "guest's_Bader_charge_e": 1.11, "cell's_moment_μB": 1.0, "guest's_Hirshfeld_moment_μB": 0.86, "highest_filled_level": {"over_the_film's_valence_edge_eV": -0.64, "share_on_the_guest": 0.75}, "lowest_empty_level": {"over_the_film's_valence_edge_eV": 1.31, "share_on_the_guest": 0.8}, "atoms_within_3.6_Å_of_the_guest_xyz": "O 1.65 -1.10 -0.62; O -0.68 -1.90 -0.75; O -1.85 0.85 0.73; O 1.19 1.81 0.25; O -0.27 0.16 2.43; Si 0.84 -2.58 -0.42; Si -1.88 0.49 2.38; Si 2.78 -0.06 -1.37; O 1.95 0.99 -2.28; Si 0.19 3.15 0.33; O -1.04 2.92 -0.66; Si -2.39 2.19 -0.14; O 0.68 -3.05 1.10; Si 2.84 2.02 0.62; Si -2.17 -2.46 -1.33; O 3.47 0.73 -0.14; O -0.25 3.02 1.85"}}}, "+3": {"mean_from_its_crystal_eV": {"r²SCAN": 11.89, "r²SCAN+rVV10": 11.75, "PBEsol": 11.8}, "mean_from_the_free_atom_eV": {"r²SCAN": 4.79, "r²SCAN+rVV10": 4.17, "PBEsol": 3.43, "HSE06": 4.34, "DD-PBE0": 3.72}, "r²SCAN_lowest_sites": {"cell 1": {"from_its_crystal_eV": 11.83, "charge_correction_in_that_eV": 3.57, "film's_bonds_changed": "none", "neighbours_Å": "O 2.00, O 2.01, O 2.05, O 2.05, O 2.49", "guest's_Bader_charge_e": 1.51, "cell's_moment_μB": 2.0, "guest's_Hirshfeld_moment_μB": 1.52, "lowest_empty_level": {"over_the_film's_valence_edge_eV": -1.54, "share_on_the_guest": 0.68}, "atoms_within_3.6_Å_of_the_guest_xyz": "O 0.88 -0.04 -1.79; O -1.69 -0.32 1.05; O 0.32 1.82 0.88; O -0.12 -1.92 -0.72; O -2.02 0.78 -1.23; Si -2.67 0.87 0.26; Si 0.47 -1.65 -2.26; O -0.72 -2.66 1.58; Si 0.25 -3.16 0.40; Si -2.18 -1.96 1.41; Si 1.03 1.33 -2.84; Si 1.78 2.18 1.75; O -2.29 2.31 0.82; Si -0.89 3.07 1.09; O -0.34 2.17 -2.64; O 1.81 -2.90 0.65; O 3.03 1.73 0.87"}, "cell 2": {"from_its_crystal_eV": 11.95, "charge_correction_in_that_eV": 3.64, "film's_bonds_changed": "none", "neighbours_Å": "O 2.01, O 2.03, O 2.03, O 2.05, O 2.07", "guest's_Bader_charge_e": 1.45, "cell's_moment_μB": 0, "lowest_empty_level": {"over_the_film's_valence_edge_eV": -1.07, "share_on_the_guest": 0.62}, "atoms_within_3.6_Å_of_the_guest_xyz": "O 0.20 0.47 -1.94; O -1.18 1.58 -0.45; O -1.64 -1.14 0.38; O 0.76 -1.73 0.80; O 1.85 0.89 -0.21; Si -0.76 -2.13 1.44; Si 1.90 0.79 -1.90; Si -0.95 1.72 -2.09; Si 2.82 0.92 1.26; O -0.85 -1.40 2.84; Si -1.65 2.80 0.63; O -1.90 1.99 1.98; Si 2.42 -2.11 1.20; Si -3.33 -0.87 0.14; O 2.98 -0.65 1.61; O 2.42 -0.57 -2.54; O 2.01 1.64 2.44"}}}}, "run_times": ["the guest's starting places, by geometry alone, 2 runs: 21 to 25 s each on 4 vCPUs (Intel Xeon).", "relaxations with a learned potential, and not DFT, 20 runs (109 atoms): 7 to 24 s each on one shared H100.", "relaxations at each charge, in r²SCAN at the searches' cutoff, in our DFT code, 2 runs (109 atoms): 223 to 249 s each on one H100.", "single points in r²SCAN, then r²SCAN+rVV10, then PBEsol, with the search for lower states, in our DFT code, 12 runs (108 to 109 atoms): 51 to 337 s each on 8 vCPUs (AMD EPYC, AMD EPYC 9755).", "single points in HSE06, then DD-PBE0, with the search for lower states, in our DFT code, 2 runs (108 atoms): 14 to 21 s each on one H200.", "single points in HSE06, then DD-PBE0, with the search for lower states, in our DFT code, 10 runs (109 atoms): 31 to 55 s each on one H100.", "relaxations of the film with the guest taken out, in r²SCAN at the searches' cutoff, in our DFT code, 2 runs (108 atoms): 271 to 441 s each on 4 vCPUs (AMD EPYC 9755).", "single points in r²SCAN, with the search for lower states, in our DFT code (108 atoms): 41 s on 8 vCPUs (AMD EPYC 9755).", "the free atom in r²SCAN, in our DFT code (1 atoms): 272 s on 8 vCPUs (AMD EPYC).", "the free atom in r²SCAN+rVV10, in our DFT code (1 atoms): 353 s on 8 vCPUs (AMD EPYC).", "the free atom in PBEsol, in our DFT code (1 atoms): 389 s on 8 vCPUs (AMD EPYC).", "the free atom in HSE06, in our DFT code (1 atoms): 138 s on 8 vCPUs (AMD EPYC).", "the free atom in DD-PBE0, in our DFT code (1 atoms): 139 s on 8 vCPUs (AMD EPYC).", "the guest's own crystal, relaxed in r²SCAN, in our DFT code (1 atoms): 13 s on 8 vCPUs (AMD EPYC).", "the guest's own crystal, relaxed in r²SCAN+rVV10, in our DFT code (1 atoms): 15 s on 8 vCPUs (AMD EPYC).", "the guest's own crystal, relaxed in PBEsol, in our DFT code (1 atoms): 10 s on 8 vCPUs (AMD EPYC)."]}